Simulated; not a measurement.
{"formula": "Y4Al2O9", "space_group": "P2_1/c", "property": "surface energy and band edges", "of": {"face": "(0 0 1)", "termination": "half a plane of O, with O at 0.22 Å, Y at 0.40 Å, Y at 0.62 Å, O at 0.97 Å, O at 1.05 Å, Al at 1.32 Å, AlO3 at 1.49 Å, Y at 1.77 Å, Y at 2.01 Å, O at 2.27 Å, O at 2.46 Å, O at 2.87 Å, O at 3.07 Å, Y at 3.32 Å, Y at 3.56 Å, AlO3 at 3.84 Å, Al at 4.02 Å, O at 4.28 Å, O at 4.37 Å, Y at 4.71 Å, Y at 4.93 Å, O at 5.11 Å and 2 O at 5.31 Å beneath it as cut"}, "method": {"name": "r²SCAN on a slab, with HSE06 for the band edges that are marked so", "program": "dft", "known_error": "In our tests on ten faces, ionisation energies were on average 0.4 eV off in HSE06 and 0.8 in r²SCAN, and up to 1.1 and 1.7 too low (MgO), and seven faces' affinities 0.3 and 0.4 eV off on average, and up to 0.9 and 1.2; the surface energy is untested."}, "notes": ["The band edges are the crystal's own, and leave out the face's states in the gap.", "The cut leaves half of one plane on each side, and a face that ends in a whole plane can have very different values.", "The cut breaks 10.4 Y–O (2.24 to 2.90 Å) and 5.2 Al–O (1.75 to 1.76 Å) bonds per nm², for the two new faces together.", "The slab is bare and stoichiometric. A learned potential (PET-OMat) chose its cut and starting positions, from which r²SCAN relaxed it, with its middle held. A reconstruction may have been missed.", "The remaining notes are on the crystal's structure and ground state.", "The gap in r²SCAN is typically 20 to 30% too narrow, by our tests."], "values": {"surface_energy_J_per_m2": 1.61, "ionisation_energy_eV": 6.17, "electron_affinity_eV": 1.14, "ionisation_energy_hse06_eV": 6.92, "electron_affinity_hse06_eV": 0.88, "gap_at_face_eV": 3.62, "filled_surface_states_above_valence_top_eV": 0.37, "empty_surface_states_below_conduction_bottom_eV": 1.05, "tensile_surface_stress_averaged_over_directions_N_per_m": 1.3, "outer_atoms_move_out_from_slab_middle_A": {"O": 0.0}}, "structure": {"cell": {"a": 7.373, "b": 10.47, "c": 11.136, "beta": 108.53}, "sites": [["Y", "4e", 0.0232, 0.0956, 0.3064], ["Y", "4e", 0.1624, 0.621, 0.5845], ["Y", "4e", 0.3394, 0.1272, 0.9382], ["Y", "4e", 0.476, 0.6098, 0.2146], ["Al", "4e", 0.217, 0.1798, 0.6277], ["Al", "4e", 0.3459, 0.6777, 0.886], ["O", "4e", 0.0738, 0.2349, 0.4807], ["O", "4e", 0.0777, 0.506, 0.3932], ["O", "4e", 0.2115, 0.0171, 0.653], ["O", "4e", 0.2107, 0.7366, 0.2526], ["O", "4e", 0.2309, 0.2387, 0.2687], ["O", "4e", 0.304, 0.5185, 0.8389], ["O", "4e", 0.3628, 0.731, 0.0378], ["O", "4e", 0.4334, 0.2391, 0.6163], ["O", "4e", 0.436, 0.5074, 0.608]], "relaxed_in": "r²SCAN", "starting_structure": "a measured one from the Crystallography Open Database", "slab": {"atoms": 120, "thickness_A": 21.1, "surface_cell": {"a": 7.37, "b": 10.47, "gamma": 90.0}}}, "ground_state": {"method": "r²SCAN", "program": "dft", "energy_above_hull_meV_per_atom": 20, "magnetic_order": "none"}, "notes_on_the_results": {"notes": ["Another cut of this face gives 1.75 J/m²."]}, "run_times": {"this_property": ["The learned potential PET-OMat, first guess at the structure, which DFT may not use (60 atoms): 13 s on 4 vCPUs (AMD EPYC).", "The learned potential PET-OMat, screening and relaxations of candidate slabs, 4 runs: from 4.5 min (at most 128 atoms, 1 face) to 17 min (at most 200 atoms, 6 faces) on 16 vCPUs (AMD EPYC), summing to 41 min.", "r²SCAN relaxation in a fixed cell, 7 runs (cell with vacuum): from 25 s (60 atoms, 6 k-points, 7 steps) to 2.6 min (300 atoms, 2 k-points, 6 steps) on 16 vCPUs, summing to 12 min.", "r²SCAN relaxation in a fixed cell (60 atoms, 6 k-points, cell with vacuum, 5 steps): 4 s on one H100 GPU.", "r²SCAN single point, 10 runs (cell with vacuum): from 12 s (60 atoms, 6 k-points) to 2.7 min (180 atoms, 6 k-points) on 16 vCPUs, summing to 11 min.", "r²SCAN single point (120 atoms, 6 k-points, cell with vacuum): 4 s on one H100 GPU.", "r²SCAN single point, 2 runs (60 atoms): 34 s (18 k-points) and 89 s (6 k-points, cell with vacuum) on 4 vCPUs.", "r²SCAN single point, 2 runs (60 atoms): 58 s (24 k-points) and 59 s (14 k-points) on 4 vCPUs (Intel Xeon 6975P-C).", "r²SCAN single point with band energies, 5 runs: from 7 s (60 atoms, 12 k-points, bands at 1 k-point) to 5.8 min (300 atoms, 2 k-points, bands at 9 k-points, cell with vacuum) on 16 vCPUs, summing to 21 min.", "r²SCAN single point with band energies (60 atoms, 6 k-points, bands at 1 k-point): 31 s on 4 vCPUs (Intel Xeon).", "HSE06 single point with band energies (60 atoms, 6 k-points, bands at 1 k-point): 2.1 min on 32 vCPUs (Intel Xeon).", "HSE06 single point, 4 runs (cell with vacuum): from 87 s (60 atoms, 4 k-points) to 4.7 min (180 atoms, 2 k-points) on 16 vCPUs, summing to 10 min.", "Together these used 27 vCPU-hours and 8 s of an H100.", "These runs were for 4 cuts of its faces together."]}}